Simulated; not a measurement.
{"series": "H₂ splitting across the bonds of hydrogenated amorphous silicon nitride (SiN:H) with 20% H", "what_changes": "the bond", "about": "These values are gathered from the members' own records, and the series may have further members that aren't given here. A pair of members is compared in the methods that have both. The methods disagree on it if two put it in opposite orders, each by more than any stated margin, and it's otherwise too close to tell if one is within that margin. Signs are counted likewise. A percentage is null where the mean size is within the margin. Agreement between methods doesn't show that they're right.", "quantities": [{"quantity": "the lowest top over the free gas, in eV", "methods_and_checks": ["Plane-wave PAW DFT in VASP 6.6.1, at Γ, in periodic amorphous cells with no surface, which a learned potential quenched or annealed and DFT relaxed. The learned potential PET-MAD searched the bonds, and r²SCAN+rVV10 repeated a few. The other methods are single points at its structures. A molecule H–Y splits across a bond M–X, to give M–Y and X–H. It reacts, with no second one to help it, and energies have no zero-point term. A top is a path's highest saddle, and its barrier counts from the lowest minimum found before it, inside the film. A lowest value is among the few bonds that DFT repeated, and a typical one is a mean over about three near the potential's median. Energies over the free gas include the strain of making room in a cell of fixed volume, which a surface would spare, and which can outweigh the bonds' own energies in a dense film or for a large molecule. At a metal, Y usually ends among several cations, of which M is only one and needn't be the nearest, so a film's different bonds can give much the same products. In a silicate X may have no second Si, so that the reaction there cuts no bridge between two Si. These reactions missed our thin check against measurements: the lowest energies of reaction were about 1.1 eV (530%) too low, the measured ones lay between our lowest and typical ones, and one of three orders was wrong. In small molecules all four functionals put such tops about 0.2 eV (15%) under CCSD(T)'s, so their agreement doesn't bound the error. A typical value is also unsure by about 0.2 eV (11 to 27%), from the choice of bonds. In films with a metal, a harder search moved values by up to 0.4 eV (about half their size), and a large molecule's typical ones by far more."], "members": [{"member": "Si–H", "r²SCAN+rVV10": 1.7, "r²SCAN": 1.79, "rev-vdW-DF2": 1.78, "PBE0-D3(BJ)": 1.6}, {"member": "Si–N", "note": "M and X stay bonded.", "r²SCAN+rVV10": 1.22, "r²SCAN": 1.33, "rev-vdW-DF2": 1.29, "PBE0-D3(BJ)": 1.1}], "agreement": {"margin": 0.1, "all methods": {"on_each_member's_sign": {"agree": 2, "disagree": 0}, "on_each_pair's_order": {"agree": 1, "disagree": 0}}, "r²SCAN against r²SCAN+rVV10": {"on_each_member's_sign": {"agree": 2, "disagree": 0}, "on_each_pair's_order": {"agree": 1, "disagree": 0}, "mean_difference": 0.1, "mean_absolute_difference_as_percent_of_the_mean_size": 6.8, "mean_absolute_difference_in_changes_between_members_as_percent_of_their_mean_size": 4.2}, "rev-vdW-DF2 against r²SCAN+rVV10": {"on_each_member's_sign": {"agree": 2, "disagree": 0}, "on_each_pair's_order": {"agree": 1, "disagree": 0}, "mean_difference": 0.075, "mean_absolute_difference_as_percent_of_the_mean_size": 5.1, "mean_absolute_difference_in_changes_between_members_as_percent_of_their_mean_size": 2.1}, "PBE0-D3(BJ) against r²SCAN+rVV10": {"on_each_member's_sign": {"agree": 2, "disagree": 0}, "on_each_pair's_order": {"agree": 1, "disagree": 0}, "mean_difference": -0.11, "mean_absolute_difference_as_percent_of_the_mean_size": 7.5, "mean_absolute_difference_in_changes_between_members_as_percent_of_their_mean_size": 4.2}}}, {"quantity": "the barrier at the bond with the lowest top, in eV", "methods_and_checks": ["Plane-wave PAW DFT in VASP 6.6.1, at Γ, in periodic amorphous cells with no surface, which a learned potential quenched or annealed and DFT relaxed. The learned potential PET-MAD searched the bonds, and r²SCAN+rVV10 repeated a few. The other methods are single points at its structures. A molecule H–Y splits across a bond M–X, to give M–Y and X–H. It reacts, with no second one to help it, and energies have no zero-point term. A top is a path's highest saddle, and its barrier counts from the lowest minimum found before it, inside the film. A lowest value is among the few bonds that DFT repeated, and a typical one is a mean over about three near the potential's median. Energies over the free gas include the strain of making room in a cell of fixed volume, which a surface would spare, and which can outweigh the bonds' own energies in a dense film or for a large molecule. At a metal, Y usually ends among several cations, of which M is only one and needn't be the nearest, so a film's different bonds can give much the same products. In a silicate X may have no second Si, so that the reaction there cuts no bridge between two Si. These reactions missed our thin check against measurements: the lowest energies of reaction were about 1.1 eV (530%) too low, the measured ones lay between our lowest and typical ones, and one of three orders was wrong. In small molecules all four functionals put such tops about 0.2 eV (15%) under CCSD(T)'s, so their agreement doesn't bound the error. A typical value is also unsure by about 0.2 eV (11 to 27%), from the choice of bonds. In films with a metal, a harder search moved values by up to 0.4 eV (about half their size), and a large molecule's typical ones by far more."], "members": [{"member": "Si–H", "r²SCAN+rVV10": 1.86, "r²SCAN": 1.86, "rev-vdW-DF2": 1.97, "PBE0-D3(BJ)": 1.8}, {"member": "Si–N", "note": "M and X stay bonded.", "r²SCAN+rVV10": 1.17, "r²SCAN": 1.16, "rev-vdW-DF2": 1.19, "PBE0-D3(BJ)": 1.11}], "agreement": {"margin": 0.1, "all methods": {"on_each_member's_sign": {"agree": 2, "disagree": 0}, "on_each_pair's_order": {"agree": 1, "disagree": 0}}, "r²SCAN against r²SCAN+rVV10": {"on_each_member's_sign": {"agree": 2, "disagree": 0}, "on_each_pair's_order": {"agree": 1, "disagree": 0}, "mean_difference": -0.005, "mean_absolute_difference_as_percent_of_the_mean_size": 0.3, "mean_absolute_difference_in_changes_between_members_as_percent_of_their_mean_size": 1.4}, "rev-vdW-DF2 against r²SCAN+rVV10": {"on_each_member's_sign": {"agree": 2, "disagree": 0}, "on_each_pair's_order": {"agree": 1, "disagree": 0}, "mean_difference": 0.065, "mean_absolute_difference_as_percent_of_the_mean_size": 4.3, "mean_absolute_difference_in_changes_between_members_as_percent_of_their_mean_size": 13.0}, "PBE0-D3(BJ) against r²SCAN+rVV10": {"on_each_member's_sign": {"agree": 2, "disagree": 0}, "on_each_pair's_order": {"agree": 1, "disagree": 0}, "mean_difference": -0.06, "mean_absolute_difference_as_percent_of_the_mean_size": 4.0, "mean_absolute_difference_in_changes_between_members_as_percent_of_their_mean_size": 0.0}}}, {"quantity": "the lowest energy of reaction, in eV", "methods_and_checks": ["Plane-wave PAW DFT in VASP 6.6.1, at Γ, in periodic amorphous cells with no surface, which a learned potential quenched or annealed and DFT relaxed. The learned potential PET-MAD searched the bonds, and r²SCAN+rVV10 repeated a few. The other methods are single points at its structures. A molecule H–Y splits across a bond M–X, to give M–Y and X–H. It reacts, with no second one to help it, and energies have no zero-point term. A top is a path's highest saddle, and its barrier counts from the lowest minimum found before it, inside the film. A lowest value is among the few bonds that DFT repeated, and a typical one is a mean over about three near the potential's median. Energies over the free gas include the strain of making room in a cell of fixed volume, which a surface would spare, and which can outweigh the bonds' own energies in a dense film or for a large molecule. At a metal, Y usually ends among several cations, of which M is only one and needn't be the nearest, so a film's different bonds can give much the same products. In a silicate X may have no second Si, so that the reaction there cuts no bridge between two Si. These reactions missed our thin check against measurements: the lowest energies of reaction were about 1.1 eV (530%) too low, the measured ones lay between our lowest and typical ones, and one of three orders was wrong. In small molecules all four functionals put such tops about 0.2 eV (15%) under CCSD(T)'s, so their agreement doesn't bound the error. A typical value is also unsure by about 0.2 eV (11 to 27%), from the choice of bonds. In films with a metal, a harder search moved values by up to 0.4 eV (about half their size), and a large molecule's typical ones by far more."], "members": [{"member": "Si–H", "note": "This is an exchange, so its energy is only that of the film's ending in another form.", "r²SCAN+rVV10": 0.0, "r²SCAN": 0.0, "rev-vdW-DF2": 0.0, "PBE0-D3(BJ)": 0.0}, {"member": "Si–N", "r²SCAN+rVV10": -0.69, "r²SCAN": -0.6, "rev-vdW-DF2": -0.53, "PBE0-D3(BJ)": -0.91}], "agreement": {"margin": 0.1, "all methods": {"on_each_member's_sign": {"agree": 1, "disagree": 0, "too_close_to_tell": 1}, "on_each_pair's_order": {"agree": 1, "disagree": 0}}, "r²SCAN against r²SCAN+rVV10": {"on_each_member's_sign": {"agree": 1, "disagree": 0, "too_close_to_tell": 1}, "on_each_pair's_order": {"agree": 1, "disagree": 0}, "mean_difference": 0.045, "mean_absolute_difference_as_percent_of_the_mean_size": 13.0, "mean_absolute_difference_in_changes_between_members_as_percent_of_their_mean_size": 13.0}, "rev-vdW-DF2 against r²SCAN+rVV10": {"on_each_member's_sign": {"agree": 1, "disagree": 0, "too_close_to_tell": 1}, "on_each_pair's_order": {"agree": 1, "disagree": 0}, "mean_difference": 0.08, "mean_absolute_difference_as_percent_of_the_mean_size": 23.2, "mean_absolute_difference_in_changes_between_members_as_percent_of_their_mean_size": 23.2}, "PBE0-D3(BJ) against r²SCAN+rVV10": {"on_each_member's_sign": {"agree": 1, "disagree": 0, "too_close_to_tell": 1}, "on_each_pair's_order": {"agree": 1, "disagree": 0}, "mean_difference": -0.11, "mean_absolute_difference_as_percent_of_the_mean_size": 31.9, "mean_absolute_difference_in_changes_between_members_as_percent_of_their_mean_size": 31.9}}}, {"quantity": "a typical top over the free gas, in eV", "methods_and_checks": ["Plane-wave PAW DFT in VASP 6.6.1, at Γ, in periodic amorphous cells with no surface, which a learned potential quenched or annealed and DFT relaxed. The learned potential PET-MAD searched the bonds, and r²SCAN+rVV10 repeated a few. The other methods are single points at its structures. A molecule H–Y splits across a bond M–X, to give M–Y and X–H. It reacts, with no second one to help it, and energies have no zero-point term. A top is a path's highest saddle, and its barrier counts from the lowest minimum found before it, inside the film. A lowest value is among the few bonds that DFT repeated, and a typical one is a mean over about three near the potential's median. Energies over the free gas include the strain of making room in a cell of fixed volume, which a surface would spare, and which can outweigh the bonds' own energies in a dense film or for a large molecule. At a metal, Y usually ends among several cations, of which M is only one and needn't be the nearest, so a film's different bonds can give much the same products. In a silicate X may have no second Si, so that the reaction there cuts no bridge between two Si. These reactions missed our thin check against measurements: the lowest energies of reaction were about 1.1 eV (530%) too low, the measured ones lay between our lowest and typical ones, and one of three orders was wrong. In small molecules all four functionals put such tops about 0.2 eV (15%) under CCSD(T)'s, so their agreement doesn't bound the error. A typical value is also unsure by about 0.2 eV (11 to 27%), from the choice of bonds. In films with a metal, a harder search moved values by up to 0.4 eV (about half their size), and a large molecule's typical ones by far more."], "members": [{"member": "Si–H", "note": "It's over 3 bonds. A doubt at one of them: The path's stretches weren't all joined by saddles' own descents, so it may have a further hump.", "r²SCAN+rVV10": 2.6, "r²SCAN": 2.72, "rev-vdW-DF2": 2.58, "PBE0-D3(BJ)": 2.53}, {"member": "Si–N", "note": "It's over 3 bonds. M and X stay bonded at 2 of them.", "r²SCAN+rVV10": 2.51, "r²SCAN": 2.61, "rev-vdW-DF2": 2.52, "PBE0-D3(BJ)": 2.36}], "agreement": {"margin": 0.1, "all methods": {"on_each_member's_sign": {"agree": 2, "disagree": 0}, "on_each_pair's_order": {"agree": 0, "disagree": 0, "too_close_to_tell": 1}}, "r²SCAN against r²SCAN+rVV10": {"on_each_member's_sign": {"agree": 2, "disagree": 0}, "on_each_pair's_order": {"agree": 0, "disagree": 0, "too_close_to_tell": 1}, "mean_difference": 0.11, "mean_absolute_difference_as_percent_of_the_mean_size": 4.3, "mean_absolute_difference_in_changes_between_members_as_percent_of_their_mean_size": null}, "rev-vdW-DF2 against r²SCAN+rVV10": {"on_each_member's_sign": {"agree": 2, "disagree": 0}, "on_each_pair's_order": {"agree": 0, "disagree": 0, "too_close_to_tell": 1}, "mean_difference": -0.005, "mean_absolute_difference_as_percent_of_the_mean_size": 0.6, "mean_absolute_difference_in_changes_between_members_as_percent_of_their_mean_size": null}, "PBE0-D3(BJ) against r²SCAN+rVV10": {"on_each_member's_sign": {"agree": 2, "disagree": 0}, "on_each_pair's_order": {"agree": 0, "disagree": 0, "too_close_to_tell": 1}, "mean_difference": -0.11, "mean_absolute_difference_as_percent_of_the_mean_size": 4.3, "mean_absolute_difference_in_changes_between_members_as_percent_of_their_mean_size": null}}}, {"quantity": "a typical barrier, in eV", "methods_and_checks": ["Plane-wave PAW DFT in VASP 6.6.1, at Γ, in periodic amorphous cells with no surface, which a learned potential quenched or annealed and DFT relaxed. The learned potential PET-MAD searched the bonds, and r²SCAN+rVV10 repeated a few. The other methods are single points at its structures. A molecule H–Y splits across a bond M–X, to give M–Y and X–H. It reacts, with no second one to help it, and energies have no zero-point term. A top is a path's highest saddle, and its barrier counts from the lowest minimum found before it, inside the film. A lowest value is among the few bonds that DFT repeated, and a typical one is a mean over about three near the potential's median. Energies over the free gas include the strain of making room in a cell of fixed volume, which a surface would spare, and which can outweigh the bonds' own energies in a dense film or for a large molecule. At a metal, Y usually ends among several cations, of which M is only one and needn't be the nearest, so a film's different bonds can give much the same products. In a silicate X may have no second Si, so that the reaction there cuts no bridge between two Si. These reactions missed our thin check against measurements: the lowest energies of reaction were about 1.1 eV (530%) too low, the measured ones lay between our lowest and typical ones, and one of three orders was wrong. In small molecules all four functionals put such tops about 0.2 eV (15%) under CCSD(T)'s, so their agreement doesn't bound the error. A typical value is also unsure by about 0.2 eV (11 to 27%), from the choice of bonds. In films with a metal, a harder search moved values by up to 0.4 eV (about half their size), and a large molecule's typical ones by far more."], "members": [{"member": "Si–H", "note": "It's over 3 bonds. A doubt at one of them: The path's stretches weren't all joined by saddles' own descents, so it may have a further hump.", "r²SCAN+rVV10": 2.46, "r²SCAN": 2.46, "rev-vdW-DF2": 2.4, "PBE0-D3(BJ)": 2.45}, {"member": "Si–N", "note": "It's over 3 bonds. M and X stay bonded at 2 of them.", "r²SCAN+rVV10": 2.32, "r²SCAN": 2.32, "rev-vdW-DF2": 2.29, "PBE0-D3(BJ)": 2.25}], "agreement": {"margin": 0.1, "all methods": {"on_each_member's_sign": {"agree": 2, "disagree": 0}, "on_each_pair's_order": {"agree": 1, "disagree": 0}}, "r²SCAN against r²SCAN+rVV10": {"on_each_member's_sign": {"agree": 2, "disagree": 0}, "on_each_pair's_order": {"agree": 1, "disagree": 0}, "mean_difference": 0.0, "mean_absolute_difference_as_percent_of_the_mean_size": 0.0, "mean_absolute_difference_in_changes_between_members_as_percent_of_their_mean_size": 0.0}, "rev-vdW-DF2 against r²SCAN+rVV10": {"on_each_member's_sign": {"agree": 2, "disagree": 0}, "on_each_pair's_order": {"agree": 1, "disagree": 0}, "mean_difference": -0.045, "mean_absolute_difference_as_percent_of_the_mean_size": 1.9, "mean_absolute_difference_in_changes_between_members_as_percent_of_their_mean_size": 21.4}, "PBE0-D3(BJ) against r²SCAN+rVV10": {"on_each_member's_sign": {"agree": 2, "disagree": 0}, "on_each_pair's_order": {"agree": 1, "disagree": 0}, "mean_difference": -0.04, "mean_absolute_difference_as_percent_of_the_mean_size": 1.7, "mean_absolute_difference_in_changes_between_members_as_percent_of_their_mean_size": 42.9}}}, {"quantity": "a typical energy of reaction, in eV", "methods_and_checks": ["Plane-wave PAW DFT in VASP 6.6.1, at Γ, in periodic amorphous cells with no surface, which a learned potential quenched or annealed and DFT relaxed. The learned potential PET-MAD searched the bonds, and r²SCAN+rVV10 repeated a few. The other methods are single points at its structures. A molecule H–Y splits across a bond M–X, to give M–Y and X–H. It reacts, with no second one to help it, and energies have no zero-point term. A top is a path's highest saddle, and its barrier counts from the lowest minimum found before it, inside the film. A lowest value is among the few bonds that DFT repeated, and a typical one is a mean over about three near the potential's median. Energies over the free gas include the strain of making room in a cell of fixed volume, which a surface would spare, and which can outweigh the bonds' own energies in a dense film or for a large molecule. At a metal, Y usually ends among several cations, of which M is only one and needn't be the nearest, so a film's different bonds can give much the same products. In a silicate X may have no second Si, so that the reaction there cuts no bridge between two Si. These reactions missed our thin check against measurements: the lowest energies of reaction were about 1.1 eV (530%) too low, the measured ones lay between our lowest and typical ones, and one of three orders was wrong. In small molecules all four functionals put such tops about 0.2 eV (15%) under CCSD(T)'s, so their agreement doesn't bound the error. A typical value is also unsure by about 0.2 eV (11 to 27%), from the choice of bonds. In films with a metal, a harder search moved values by up to 0.4 eV (about half their size), and a large molecule's typical ones by far more."], "members": [{"member": "Si–H", "note": "It's over 3 bonds. This is an exchange, so its energy is only that of the film's ending in another form.", "r²SCAN+rVV10": 0.0, "r²SCAN": 0.0, "rev-vdW-DF2": 0.0, "PBE0-D3(BJ)": 0.0}, {"member": "Si–N", "note": "It's over 3 bonds. M and X stay bonded at 2 of them.", "r²SCAN+rVV10": 1.69, "r²SCAN": 1.79, "rev-vdW-DF2": 1.75, "PBE0-D3(BJ)": 1.46}], "agreement": {"margin": 0.1, "all methods": {"on_each_member's_sign": {"agree": 1, "disagree": 0, "too_close_to_tell": 1}, "on_each_pair's_order": {"agree": 1, "disagree": 0}}, "r²SCAN against r²SCAN+rVV10": {"on_each_member's_sign": {"agree": 1, "disagree": 0, "too_close_to_tell": 1}, "on_each_pair's_order": {"agree": 1, "disagree": 0}, "mean_difference": 0.05, "mean_absolute_difference_as_percent_of_the_mean_size": 5.9, "mean_absolute_difference_in_changes_between_members_as_percent_of_their_mean_size": 5.9}, "rev-vdW-DF2 against r²SCAN+rVV10": {"on_each_member's_sign": {"agree": 1, "disagree": 0, "too_close_to_tell": 1}, "on_each_pair's_order": {"agree": 1, "disagree": 0}, "mean_difference": 0.03, "mean_absolute_difference_as_percent_of_the_mean_size": 3.6, "mean_absolute_difference_in_changes_between_members_as_percent_of_their_mean_size": 3.6}, "PBE0-D3(BJ) against r²SCAN+rVV10": {"on_each_member's_sign": {"agree": 1, "disagree": 0, "too_close_to_tell": 1}, "on_each_pair's_order": {"agree": 1, "disagree": 0}, "mean_difference": -0.115, "mean_absolute_difference_as_percent_of_the_mean_size": 13.6, "mean_absolute_difference_in_changes_between_members_as_percent_of_their_mean_size": 13.6}}}]}